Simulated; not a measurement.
{"formula": "La4Co3", "space_group": "R-3m", "property": "plasma frequency and Fermi velocity", "method": {"name": "r²SCAN", "program": "The DFT code and BoltzTraP2 26.3.1", "known_error": "In our tests on 28 metals, its plasma frequencies missed the measured ones by 13% in the median and were mostly too high, most of all in the magnets Fe and FeSn, at 1.7 and 2.6 times the measured."}, "notes": ["BoltzTraP2 interpolated the bands from 1190 irreducible k-points. The sums over the Fermi surface are at 300 K, without spin–orbit coupling, averaged over magnetic domains. The plasma frequency is Drude's, unscreened. All electrons are taken to have one mean free path λ, which isn't calculated. Correlations that make electrons heavier are left out.", "These are the figures of the magnetic order that is given, and can change much with that order.", "The remaining notes are on the crystal's structure and ground state.", "r²SCAN puts the magnetic metals Cr, Fe and Co too low in energy beside many of their compounds, so one that has been made can seem unstable, most of all where that element is among its competing phases.", "r²SCAN can give a metal moments that are too large, or that the real one lacks, and can choose the wrong order."], "caution": "The crystal's structure or ground state is in some doubt; see the notes after the results.", "structure": {"cell": {"a": 5.005, "c": 24.282}, "sites": [["La", "6c", 0, 0, 0.1254], ["La", "6c", 0, 0, 0.3764], ["Co", "3a", 0, 0, 0], ["Co", "6c", 0, 0, 0.2514]], "relaxed_in": "r²SCAN", "starting_structure": "a guess, made by putting other elements into a known structure and scaling its cell"}, "values": {"plasma_frequency_eV": 2.1, "rms_fermi_velocity_1e5_m_per_s": 3.67, "resistivity_times_mean_free_path_1e-16_ohm_m2": 43.6, "lowest_plasma_frequency_eV": 1.88, "highest_plasma_frequency_eV": 2.2, "resistivity_times_mean_free_path_along_best_axis_1e-16_ohm_m2": 40.2, "resistivity_times_mean_free_path_along_worst_axis_1e-16_ohm_m2": 52.5}, "ground_state": {"method": "r²SCAN", "program": "dft", "energy_above_hull_meV_per_atom": 145, "magnetic_order": "antiferromagnetic"}, "notes_on_the_results": {"notes": ["The plasma frequency is 2.20 eV in the ab plane and 1.88 along c, with a root mean square of 2.10. On their own k-mesh, these sums have 0.31 states per eV and atom at the Fermi level.", "The resistivity times λ is 40.2 × 10⁻¹⁶ Ω m² in the ab plane and 52.5 along c, with a harmonic mean of 43.6.", "The remaining notes are on the crystal's structure and ground state.", "In its magnetic order, a distortion strains the crystal by up to 0.7%, which is averaged out in the structure that is given."]}, "run_times": {"this_property": ["r²SCAN single point with band energies, 9 runs (14 atoms, 256 k-points, spin-polarised): from 44 s (bands at 72 k-points) to 1.9 min (bands at 320 k-points) on 16 vCPUs (AMD EPYC), summing to 13 min.", "BoltzTraP2, band interpolation and Boltzmann transport, 4 runs (14 atoms): from 5 s (20 bands, 72 irreducible k-points) to 13 s (22 bands, 1,190 irreducible k-points) on 4 vCPUs (AMD EPYC), summing to 29 s.", "Together these used 3.6 vCPU-hours."]}}